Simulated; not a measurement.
{"formula": "Ba2TeSe5", "space_group": "Cm", "property": "infrared spectrum", "method": {"name": "r²SCAN+rVV10, from the harmonic vibrations at Γ and the Born charges, with the response to a field in r²SCAN", "program": "dft", "known_error": "In our tests of r²SCAN on 200 measured infrared and Raman lines of 41 crystals, half of the frequencies were within 1.6% and nine in ten within 7%, soft ones worst, but no intensity was compared with a measurement."}, "notes": ["By symmetry, the optical modes are 12A′ + 9A″, seen in both Raman and infrared spectra.", "Only a few kinds of bond are examined in naming a mode's motion, so it may also stretch others.", "The lines are at their harmonic, transverse frequencies. Stability away from Γ wasn't calculated. Intensities are areas, averaged over directions and for a mole of the formula as it's written. A relative one has the largest as 100. Brackets give the direction of the field that is absorbed. Only the main shares of the kinetic energy are given.", "The values leave out spin–orbit coupling.", "The remaining notes are on the crystal's structure and ground state.", "Without spin–orbit coupling, a narrow gap in r²SCAN+rVV10 of a compound of Sb, Te, Hg or Tl can be too wide as well as too narrow."], "caution": "Some of these results are doubtful; see the notes after them.", "structure": {"cell": {"a": 11.495, "b": 7.514, "c": 7.654, "beta": 131.79}, "sites": [["Ba", "2a", 0, 0, 0], ["Ba", "2a", 0.5001, 0, 0.4848], ["Te", "2a", 0.1786, 0, 0.7179], ["Se", "2a", 0.6748, 0, 0.2388], ["Se", "4b", 0.2477, 0.257, 0.9993], ["Se", "4b", 0.2557, 0.2514, 0.5007]], "relaxed_in": "r²SCAN+rVV10", "starting_structure": "a calculated one from the Alexandria database"}, "values": {"infrared_active_lines": 21, "strongest_line_cm-1": 124, "its_intensity_km_per_mol": 201, "total_intensity_km_per_mol": 887, "highest_polar_longitudinal_frequency_cm-1": 226, "lines": [{"frequency_cm-1": 37, "symmetry": "A″ (∥ b)", "relative_intensity": 2, "raman_active": true, "kinetic_energy": "Ba 74%, Se 26%"}, {"frequency_cm-1": 41, "symmetry": "A′ (⊥ b)", "relative_intensity": 0, "raman_active": true, "kinetic_energy": "Ba 69%, Se 29%"}, {"frequency_cm-1": 59, "symmetry": "A″ (∥ b)", "relative_intensity": 23, "raman_active": true, "kinetic_energy": "Ba 47%, Se 33%, Te 20%"}, {"frequency_cm-1": 63, "symmetry": "A′ (⊥ b)", "relative_intensity": 25, "raman_active": true, "kinetic_energy": "Ba 53%, Se 25%, Te 22%"}, {"frequency_cm-1": 67, "symmetry": "A′ (⊥ b)", "relative_intensity": 1, "raman_active": true, "kinetic_energy": "Te 50%, Se 45%"}, {"frequency_cm-1": 75, "symmetry": "A″ (∥ b)", "relative_intensity": 0, "raman_active": true, "kinetic_energy": "Se 90%"}, {"frequency_cm-1": 78, "symmetry": "A′ (⊥ b)", "relative_intensity": 60, "raman_active": true, "kinetic_energy": "Ba 52%, Se 38%"}, {"frequency_cm-1": 84, "symmetry": "A′ (⊥ b)", "relative_intensity": 1, "raman_active": true, "kinetic_energy": "Ba 82%, Se 17%"}, {"frequency_cm-1": 85, "symmetry": "A″ (∥ b)", "relative_intensity": 0, "raman_active": true, "kinetic_energy": "Se 90%"}, {"frequency_cm-1": 89, "symmetry": "A′ (⊥ b)", "relative_intensity": 7, "raman_active": true, "kinetic_energy": "Se 61%, Ba 23%, Te 16%"}, {"frequency_cm-1": 93, "symmetry": "A″ (∥ b)", "relative_intensity": 17, "raman_active": true, "kinetic_energy": "Se 83%"}, {"frequency_cm-1": 103, "symmetry": "A″ (∥ b)", "relative_intensity": 0, "raman_active": true, "kinetic_energy": "Se 78%, Ba 21%"}, {"frequency_cm-1": 107, "symmetry": "A′ (⊥ b)", "relative_intensity": 7, "raman_active": true, "kinetic_energy": "Se 80%"}, {"frequency_cm-1": 124, "symmetry": "A″ (∥ b)", "relative_intensity": 83, "raman_active": true, "kinetic_energy": "Se 90%"}, {"frequency_cm-1": 124, "symmetry": "A′ (⊥ b)", "relative_intensity": 100, "raman_active": true, "kinetic_energy": "Se 84%"}, {"frequency_cm-1": 134, "symmetry": "A′ (⊥ b)", "relative_intensity": 39, "raman_active": true, "kinetic_energy": "Se 69%, Te 25%"}, {"frequency_cm-1": 139, "symmetry": "A′ (⊥ b)", "relative_intensity": 9, "raman_active": true, "kinetic_energy": "Se 84%, Ba 16%"}, {"frequency_cm-1": 188, "symmetry": "A″ (∥ b)", "relative_intensity": 14, "raman_active": true, "kinetic_energy": "Se 77%, Te 23%", "motion": "stretches Te–Se"}, {"frequency_cm-1": 198, "symmetry": "A′ (⊥ b)", "relative_intensity": 15, "raman_active": true, "kinetic_energy": "Se 77%, Te 23%", "motion": "stretches Te–Se"}, {"frequency_cm-1": 215, "symmetry": "A″ (∥ b)", "relative_intensity": 29, "raman_active": true, "kinetic_energy": "Se 84%, Te 16%", "motion": "stretches Se–Se"}, {"frequency_cm-1": 225, "symmetry": "A′ (⊥ b)", "relative_intensity": 7, "raman_active": true, "kinetic_energy": "Se 92%", "motion": "stretches Se–Se"}]}, "ground_state": {"method": "r²SCAN+rVV10", "program": "dft", "energy_above_hull_meV_per_atom": 30, "magnetic_order": "none"}, "notes_on_the_results": {"notes": ["The second strongest line, at 124 cm⁻¹, is 83% as strong as the strongest, so a small error could make them change places.", "The Born charges, as means over directions and each element's atoms, are 2.86 for Ba, 1.04 for Te and −1.35 for Se. A line's dipole needn't follow from the mean Born charges, since their principal values run from −0.16 to 1.76 for Te and from −2.56 to 0.15 for Se."]}, "run_times": {"this_property": ["r²SCAN+rVV10 finite-difference Γ-point phonons with their ground state (8 atoms, 180 k-points): 3.5 min on 16 vCPUs (AMD EPYC).", "r²SCAN DFPT permittivity and Born charges with their ground state (8 atoms, 180 k-points, 441-point k-mesh for the density and further k-points of its own for the field's response): 3.3 min on 16 vCPUs (AMD EPYC).", "Together these used 1.8 vCPU-hours."]}}